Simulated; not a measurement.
{"series": "dissociative adsorption, as the site changes (reaction: Si₂H₆(g) → Si₂H₅* + H*; crystal: Si; face: (001)-2×1; cover of the other sites: H)", "what_changes": "the site", "about": "These values are gathered from the members' own records, and the series may have further members that aren't given here. A pair of members is compared in the methods that have both. The methods disagree on it if two put it in opposite orders, each by more than any stated margin, and it's otherwise too close to tell if one is within that margin. Signs are counted likewise. A percentage is null where the mean size is within the margin. Agreement between methods doesn't show that they're right.", "quantities": [{"quantity": "the adsorption energy, in eV", "methods_and_checks": [{"for": ["at neighbouring atoms of two dimers in one row (bare Si and bare Si)"], "about": "Plane-wave PAW DFT on slabs in the DFT code, with no zero-point terms. A learned potential proposed the structures, r²SCAN+rVV10 converged them, and any other method is a single point on those. This sort of step missed our check against measurements. Against 3 measured activation energies of hydrides' and HCl's sticking on Si(001) and Ge(001), with zero-point terms added and the lowest of our mechanisms for each, r²SCAN+rVV10 was off by 0.33 eV on average (98% of their mean size), and too low in each. On the same structures the error was 0.26 eV (77%) in HSE06-D3(BJ), 0.21 eV (62%) in rev-vdW-DF2, 0.19 eV (57%) in RPBE. An apparent activation energy of sticking is only a rough measure of the saddle's energy from the gas. RPBE has no dispersion term, so can put a state that dispersion binds, as it does a large adsorbed molecule, far too high. The methods' agreement is therefore also counted without it."}, {"for": ["at the two atoms of one dimer (bare Si and bare Si)"], "about": "Plane-wave PAW DFT on slabs in the DFT code, with no zero-point terms. A learned potential proposed the structures, r²SCAN+rVV10 converged them, and any other method is a single point on those. This sort of step missed our check against measurements. Against 3 measured activation energies of hydrides' and HCl's sticking on Si(001) and Ge(001), with zero-point terms added and the lowest of our mechanisms for each, r²SCAN+rVV10 was off by 0.33 eV on average (98% of their mean size), and too low in each. On the same structures the error was 0.26 eV (77%) in HSE06-D3(BJ), 0.21 eV (62%) in rev-vdW-DF2, 0.19 eV (57%) in RPBE. An apparent activation energy of sticking is only a rough measure of the saddle's energy from the gas. RPBE has no dispersion term, so can put a state that dispersion binds, as it does a large adsorbed molecule, far too high. The methods' agreement is therefore also counted without it. A value “on a cluster” is a hybrid's on the slab, corrected to the named method on a cluster that is cut from it, and so isn't independent of that hybrid's."}], "members": [{"member": "at neighbouring atoms of two dimers in one row (bare Si and bare Si)", "r²SCAN+rVV10": -0.42, "HSE06-D3(BJ)": -0.65, "rev-vdW-DF2": -0.47, "RPBE": 0.32}, {"member": "at the two atoms of one dimer (bare Si and bare Si)", "r²SCAN+rVV10": -0.46, "CCSD(T) on a cluster": -0.45, "HSE06-D3(BJ)": -0.65, "rev-vdW-DF2": -0.43, "RPBE": 0.15, "ωB97M-V on a cluster": -0.57}], "agreement": {"margin": 0.03, "all methods but RPBE and CCSD(T) on a cluster and ωB97M-V on a cluster": {"on_each_member's_sign": {"agree": 2, "disagree": 0}, "on_each_pair's_order": {"agree": 0, "disagree": 1}}, "all methods": {"on_each_member's_sign": {"agree": 0, "disagree": 2}, "on_each_pair's_order": {"agree": 0, "disagree": 1}}, "HSE06-D3(BJ) against r²SCAN+rVV10": {"on_each_member's_sign": {"agree": 2, "disagree": 0}, "on_each_pair's_order": {"agree": 0, "disagree": 0, "too_close_to_tell": 1}, "mean_difference": -0.21, "mean_absolute_difference_as_percent_of_the_mean_size": 47.7, "mean_absolute_difference_in_changes_between_members_as_percent_of_their_mean_size": 100.0}, "rev-vdW-DF2 against r²SCAN+rVV10": {"on_each_member's_sign": {"agree": 2, "disagree": 0}, "on_each_pair's_order": {"agree": 0, "disagree": 1}, "mean_difference": -0.01, "mean_absolute_difference_as_percent_of_the_mean_size": 9.1, "mean_absolute_difference_in_changes_between_members_as_percent_of_their_mean_size": 200.0}, "RPBE against r²SCAN+rVV10": {"on_each_member's_sign": {"agree": 0, "disagree": 2}, "on_each_pair's_order": {"agree": 1, "disagree": 0}, "mean_difference": 0.675, "mean_absolute_difference_as_percent_of_the_mean_size": 153.4, "mean_absolute_difference_in_changes_between_members_as_percent_of_their_mean_size": 325.0}}}, {"quantity": "the reaction energy, in eV", "methods_and_checks": [{"for": ["at neighbouring atoms of two dimers in one row (bare Si and bare Si)"], "about": "Plane-wave PAW DFT on slabs in the DFT code, with no zero-point terms. A learned potential proposed the structures, r²SCAN+rVV10 converged them, and any other method is a single point on those. This sort of step missed our check against measurements. Against 3 measured activation energies of hydrides' and HCl's sticking on Si(001) and Ge(001), with zero-point terms added and the lowest of our mechanisms for each, r²SCAN+rVV10 was off by 0.33 eV on average (98% of their mean size), and too low in each. On the same structures the error was 0.26 eV (77%) in HSE06-D3(BJ), 0.21 eV (62%) in rev-vdW-DF2, 0.19 eV (57%) in RPBE. An apparent activation energy of sticking is only a rough measure of the saddle's energy from the gas. RPBE has no dispersion term, so can put a state that dispersion binds, as it does a large adsorbed molecule, far too high. The methods' agreement is therefore also counted without it."}, {"for": ["at the two atoms of one dimer (bare Si and bare Si)"], "about": "Plane-wave PAW DFT on slabs in the DFT code, with no zero-point terms. A learned potential proposed the structures, r²SCAN+rVV10 converged them, and any other method is a single point on those. This sort of step missed our check against measurements. Against 3 measured activation energies of hydrides' and HCl's sticking on Si(001) and Ge(001), with zero-point terms added and the lowest of our mechanisms for each, r²SCAN+rVV10 was off by 0.33 eV on average (98% of their mean size), and too low in each. On the same structures the error was 0.26 eV (77%) in HSE06-D3(BJ), 0.21 eV (62%) in rev-vdW-DF2, 0.19 eV (57%) in RPBE. An apparent activation energy of sticking is only a rough measure of the saddle's energy from the gas. RPBE has no dispersion term, so can put a state that dispersion binds, as it does a large adsorbed molecule, far too high. The methods' agreement is therefore also counted without it. A value “on a cluster” is a hybrid's on the slab, corrected to the named method on a cluster that is cut from it, and so isn't independent of that hybrid's."}], "members": [{"member": "at neighbouring atoms of two dimers in one row (bare Si and bare Si)", "r²SCAN+rVV10": -2.61, "HSE06-D3(BJ)": -2.82, "rev-vdW-DF2": -2.6, "RPBE": -1.94}, {"member": "at the two atoms of one dimer (bare Si and bare Si)", "r²SCAN+rVV10": -2.53, "CCSD(T) on a cluster": -2.57, "HSE06-D3(BJ)": -2.69, "rev-vdW-DF2": -2.32, "RPBE": -1.68, "ωB97M-V on a cluster": -2.62}], "agreement": {"margin": 0.03, "all methods but RPBE and CCSD(T) on a cluster and ωB97M-V on a cluster": {"on_each_member's_sign": {"agree": 2, "disagree": 0}, "on_each_pair's_order": {"agree": 1, "disagree": 0}}, "all methods": {"on_each_member's_sign": {"agree": 2, "disagree": 0}, "on_each_pair's_order": {"agree": 1, "disagree": 0}}, "HSE06-D3(BJ) against r²SCAN+rVV10": {"on_each_member's_sign": {"agree": 2, "disagree": 0}, "on_each_pair's_order": {"agree": 1, "disagree": 0}, "mean_difference": -0.185, "mean_absolute_difference_as_percent_of_the_mean_size": 7.2, "mean_absolute_difference_in_changes_between_members_as_percent_of_their_mean_size": 62.5}, "rev-vdW-DF2 against r²SCAN+rVV10": {"on_each_member's_sign": {"agree": 2, "disagree": 0}, "on_each_pair's_order": {"agree": 1, "disagree": 0}, "mean_difference": 0.11, "mean_absolute_difference_as_percent_of_the_mean_size": 4.3, "mean_absolute_difference_in_changes_between_members_as_percent_of_their_mean_size": 250.0}, "RPBE against r²SCAN+rVV10": {"on_each_member's_sign": {"agree": 2, "disagree": 0}, "on_each_pair's_order": {"agree": 1, "disagree": 0}, "mean_difference": 0.76, "mean_absolute_difference_as_percent_of_the_mean_size": 29.6, "mean_absolute_difference_in_changes_between_members_as_percent_of_their_mean_size": 225.0}}}]}